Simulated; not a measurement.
{"formula": "Mg3ReH7", "space_group": "P6_3/mmc", "property": "relaxed structure and formation energy", "method": {"name": "r²SCAN", "program": "dft", "known_error": "On compounds other than oxides and halides in our tests, it missed measured formation enthalpies by 0.06 eV per atom and volumes by 1.6% on average. Its competing phases and elements may have used any of our builds. Put on one zero, their energies agreed within 0.13 meV per atom in nine of ten, but about one magnetic run in fifty ended in another state."}, "notes": ["The values with spin–orbit coupling rest on a further run, with no atom moved. All the others leave it out.", "The hull is built from a list of measured and predicted phases of these elements, in the same method. Most of those were relaxed by a learned potential and then loosely by DFT, which in a few left the potential's cell as it was.", "In our tests the cohesive energies of 22 transition metals missed by 0.4 eV per atom on average, and a compound carries its elements' errors in proportion.", "The formation energy leaves out zero-point energy, which matters with so much hydrogen.", "A label such as Mg1 counts that element's sites, in the structure's order.", "The formation energy is relative to hcp Mg, hcp Re and H₂ molecules.", "Our list of phases has no other structure of this formula, so none was compared.", "The gap in r²SCAN is typically 20 to 30% too narrow, by our tests."], "caution": "Some of these results are doubtful; see the notes after them.", "structure": {"cell": {"a": 4.822, "c": 10.553}, "sites": [["Mg", "2b", 0, 0, 0.25], ["Mg", "4f", "1/3", "2/3", 0.0686], ["Re", "2a", 0, 0, 0], ["H", "2c", "1/3", "2/3", 0.25], ["H", "12k", 0.1685, 0.337, 0.5981]], "relaxed_in": "r²SCAN", "before_relaxation": {"source": "a calculated one from the Materials Project", "space_group": "P6_3/mmc", "cell": {"a": 4.824, "c": 10.547}, "sites": [["Mg", "2b", 0, 0, 0.25], ["Mg", "4f", "1/3", "2/3", 0.068], ["Re", "2a", 0, 0, 0], ["H", "2c", "1/3", "2/3", 0.25], ["H", "12k", 0.1688, 0.3376, 0.5979]]}}, "values": {"formation_energy_eV_per_atom": -0.313, "energy_above_hull_meV_per_atom": 0, "cohesive_energy_eV_per_atom": 2.95, "band_gap_eV": 3.01, "gap_is_direct": false, "least_direct_gap_eV": 3.03, "density_g_per_cm3": 4.16, "volume_Å3_per_atom": 9.66, "magnetic_order": "none", "formation_energy_with_spin_orbit_eV_per_atom": -0.304, "band_gap_with_spin_orbit_eV": 2.91, "least_direct_gap_with_spin_orbit_eV": 2.95, "dimensions_of_bonding": 3, "is_polar": false, "nearest_neighbours_Å": {"Re–H": 1.75, "Mg–H": 1.91}, "neighbours": {"Mg1": "6 H at 2.13 Å [distorted MgH₆ trigonal prism]", "Mg2": "10 H (1 at 1.91, 3 at 2.23 and 6 at 2.43 Å)", "Re": "6 H at 1.75 Å [ReH₆ octahedron]", "H1": "2 Mg at 1.91 Å (180° apart)", "H2": "1 Re at 1.75 Å and 4 Mg (1 at 2.13, 1 at 2.23 and 2 at 2.43 Å)"}, "shortest_distances_of_other_pairs_Å": {"Mg–Re": 2.64, "Mg–Mg": 3.14}, "lowest_mixture_of_other_formulas": [{"formula": "MgH2", "space_group": "P4_2/mnm", "share_of_atoms": 0.736, "formation_energy_eV_per_atom": -0.265, "structure_is_from": "the Materials Project"}, {"formula": "Mg3Re2H16", "space_group": "P1", "share_of_atoms": 0.191, "formation_energy_eV_per_atom": -0.206, "structure_is_from": "our own calculations"}, {"formula": "Re", "share_of_atoms": 0.073}], "energy_above_that_mixture_meV_per_atom": -78}, "notes_on_the_results": {"notes": ["A learned potential took the relaxation's first steps, and DFT finished it. Its relaxation looked for no distortion of lower symmetry, except any that an order of spins or orbitals brings. A separate calculation of its harmonic phonons, in the same method, gave an imaginary mode. That may mean that the crystal would distort at 0 K. These values are for the structure as given.", "Through its 6 H, Mg1 shares faces with 2 Re, edges with 6 Mg, and corners with 6 Mg (Mg–H–Mg 177°). Through its 10 H, Mg2 shares faces with 3 Mg and 3 Re, edges with 3 Mg, and corners with 10 Mg. Through its 6 H, Re shares faces with 8 Mg.", "The relaxed crystal is itself among the listed phases, one from the Materials Project, and the Materials Project or the COD lists a sample in its space group.", "No moments survive from a start with parallel spins.", "The band gap is indirect, from M to a point near k = (0.41, 0, 0). At their nearest, the two edges' k-points lie 0.14 Å⁻¹ apart. The least direct gap lies at a point near k = (0.44, 0, 0). Here k is in the reciprocal axes of the conventional cell."]}, "run_times": {"relaxation_and_ground_state": ["r²SCAN single point, 3 runs (22 atoms): from 4 s (32 k-points) to 11 s (75 k-points, spin-polarised) on 4 vCPUs (AMD EPYC), summing to 22 s.", "r²SCAN relaxation (22 atoms, 75 k-points, 5 steps): 8 s on 4 vCPUs (AMD EPYC).", "r²SCAN single point with band energies (22 atoms, 75 k-points, bands at 46 k-points): 5 s on 16 vCPUs (AMD EPYC).", "r²SCAN single point with band energies, 2 runs (22 atoms, 75 k-points): 6 s (bands at 26 k-points) and 7 s (bands at 10 k-points) on 4 vCPUs (AMD EPYC).", "r²SCAN+SOC single point with band energies (22 atoms, 32 k-points, bands at 11 k-points): 6 s on 16 vCPUs (AMD EPYC).", "Together these used 5.8 vCPU-minutes."]}}